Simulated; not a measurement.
{"formula": "TaCrB3", "space_group": "Cmcm", "property": "relaxed structure and formation energy", "method": {"name": "r²SCAN", "program": "dft", "known_error": "On magnetic metals in our tests, it missed measured formation enthalpies by 0.08 eV per atom and volumes by 2% on average. Its competing phases and elements may have used any of our builds. Put on one zero, their energies agreed within 0.13 meV per atom in nine of ten, but about one magnetic run in fifty ended in another state."}, "notes": ["A learned potential took the relaxation's first steps, and DFT finished it. No distortion of lower symmetry was looked for, except any that an order of spins or orbitals brings, so the crystal may be unstable against one.", "The values with spin–orbit coupling rest on a further run, with no atom moved and the spins started along c. All the others leave it out.", "The hull is built from a list of measured and predicted phases of these elements, in the same method. Most of those were relaxed by a learned potential and then loosely by DFT, which in a few left the potential's cell as it was.", "In our tests the cohesive energies of 22 transition metals missed by 0.4 eV per atom on average, and a compound carries its elements' errors in proportion.", "The states at the Fermi level are averaged over about 0.1 eV.", "A label such as B1 counts that element's sites, in the structure's order.", "The formation energy is relative to bcc Ta, antiferromagnetic bcc Cr and α-rhombohedral B.", "Our list of phases has no other structure of this formula, so none was compared.", "r²SCAN puts the magnetic metals Cr, Fe and Co too low in energy beside many of their compounds, so one that has been made can seem unstable, most of all where that element is among its competing phases. In our tests, the formation energies of CoSb, Co₂P, Zr₂Co, HfCo₂, FeGe, FeSi and Cr₃Si lay about 0.1 to 0.2 eV per atom above measured ones, but those of Pt's alloys with Cr or Fe (CrPt₃, FePt, FePt₃ and Fe₃Pt) lay about as far below.", "A non-collinear magnetic order, of which none was calculated, may be lower.", "r²SCAN can give a metal moments that are too large, or that the real one lacks, and can choose the wrong order."], "structure": {"cell": {"a": 3.237, "b": 18.404, "c": 3.025}, "sites": [["Ta", "4c", 0, 0.0736, 0.25], ["Cr", "4c", 0, 0.795, 0.25], ["B", "4c", 0, 0.3755, 0.25], ["B", "4c", 0, 0.4755, 0.25], ["B", "4c", 0, 0.6758, 0.25]], "relaxed_in": "r²SCAN", "before_relaxation": {"source": "a calculated one from the Alexandria database", "space_group": "Cmcm", "cell": {"a": 3.235, "b": 18.425, "c": 3.026}, "sites": [["Ta", "4c", 0, 0.0744, 0.25], ["Cr", "4c", 0, 0.7959, 0.25], ["B", "4c", 0, 0.3748, 0.25], ["B", "4c", 0, 0.4754, 0.25], ["B", "4c", 0, 0.677, 0.25]]}}, "values": {"formation_energy_eV_per_atom": -0.603, "energy_above_hull_meV_per_atom": 13, "cohesive_energy_eV_per_atom": 6.61, "band_gap_eV": 0.0, "states_at_fermi_level_per_eV_per_atom": 0.37, "unenhanced_sommerfeld_coefficient_mJ_per_K2_per_mol_of_atoms": 0.88, "density_g_per_cm3": 9.78, "volume_Å3_per_atom": 9.01, "magnetic_order": "antiferromagnetic", "kind_of_order_is_decided_in_this_method": true, "net_moment_μB_per_formula_unit": 0.0, "formation_energy_with_spin_orbit_eV_per_atom": -0.6, "band_gap_with_spin_orbit_eV": 0.0, "states_at_fermi_level_with_spin_orbit_per_eV_per_atom": 0.38, "dimensions_of_bonding": 3, "is_polar": false, "nearest_neighbours_Å": {"B–B": 1.76, "Cr–B": 2.19, "Ta–B": 2.39}, "neighbours": {"Ta": "12 B at 2.39 to 2.48 Å, 2 Cr at 2.85 Å and 6 Ta (2 at 3.02, 2 at 3.10 and 2 at 3.24 Å)", "Cr": "7 B (3 at 2.19 and 4 at 2.28 Å), 6 Cr (4 at 2.77 and 2 at 3.02 Å) and 2 Ta at 2.85 Å", "B1": "3 B (2 at 1.78 and 1 at 1.84 Å), 2 Cr at 2.19 Å and 4 Ta at 2.40 Å", "B2": "3 B (2 at 1.76 and 1 at 1.84 Å) and 6 Ta (4 at 2.39 and 2 at 2.43 Å)", "B3": "2 B at 1.78 Å (116° apart), 5 Cr (1 at 2.19 and 4 at 2.28 Å) and 2 Ta at 2.48 Å"}, "lowest_mixture_of_other_formulas": [{"formula": "Ta5B12", "space_group": "R-3m", "share_of_atoms": 0.425, "formation_energy_eV_per_atom": -0.711, "structure_is_from": "our own calculations"}, {"formula": "CrB", "space_group": "I4_1/amd", "share_of_atoms": 0.4, "formation_energy_eV_per_atom": -0.424, "structure_is_from": "the Materials Project"}, {"formula": "Ta3B4", "space_group": "Immm", "share_of_atoms": 0.175, "formation_energy_eV_per_atom": -0.827, "structure_is_from": "the Materials Project"}], "energy_above_that_mixture_meV_per_atom": 13}, "notes_on_the_results": {"notes": ["The relaxed crystal is itself among the listed phases, one from Alexandria."]}, "run_times": {"relaxation_and_ground_state": ["The learned potential PET-OMat, first guess at the structure, which DFT may not use (10 atoms): 9 s on 4 vCPUs (Intel Xeon).", "r²SCAN single point, 7 runs (10 atoms): from 9 s (528 k-points, light settings) to 20 s (528 k-points, spin-polarised, light settings) on 4 vCPUs (AMD EPYC), summing to 99 s.", "r²SCAN single point, 16 runs (spin-polarised): from 7 s (10 atoms, 576 k-points, light settings) to 56 s (20 atoms, 800 k-points) on 16 vCPUs (AMD EPYC), summing to 5.1 min.", "r²SCAN relaxation, 6 runs (spin-polarised): from 12 s (10 atoms, 384 k-points, 7 steps) to 39 s (20 atoms, 216 k-points, 6 steps) on 16 vCPUs (AMD EPYC), summing to 2.3 min.", "r²SCAN single point with band energies (20 atoms, 800 k-points, bands at 325 k-points, spin-polarised): 40 s on 16 vCPUs (AMD EPYC).", "r²SCAN single point with density of states (20 atoms, 135 k-points, 1,080-point k-mesh for the density of states, spin-polarised): 21 s on 16 vCPUs (AMD EPYC).", "r²SCAN+SOC single point with density of states (20 atoms, 135 k-points, 1,080-point k-mesh for the density of states): 1.7 min on 16 vCPUs (AMD EPYC).", "Together these used 2.8 vCPU-hours."]}}